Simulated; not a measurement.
{"formula": "Li3BaP2", "space_group": "C2/m", "property": "orbital make-up of the electronic states", "method": {"name": "r²SCAN, with Löwdin's projections of the states", "program": "our DFT code", "known_error": "In our tests on 61 crystals, our DFT code and VASP agreed within 0.05 eV on a centre and 1 point on a share nine times in ten, but another choice of orbitals often changes a share by 10 to 60% of itself, and typically moves a centre by 0.1 eV, or by 0.3 for an early metal's d and 0.7 for a metal's p."}, "notes": ["Our DFT code projects the states on free atoms' orbitals, made orthogonal by Löwdin's method, and our own script averages over energy, so counts and shares are approximate.", "A shell's centre is the mean energy of the middle 80% of its filled states, over all its element's atoms, and its marks are the means around their 10% and 90% points. Its count includes its share of the bonds, so a formally empty shell has one too.", "Energies are from the valence-band top, and states are counted down to −17 eV. A shell may have gaps between its marks, so its centre is a mean and needn't be a level. Weight in a distant band can pull a mark far out, and the centre too.", "The shares of the highest filled and the lowest empty state are means over any states that are degenerate with them. Those within 0.3 eV can differ, since a flatter band nearby can outweigh that state.", "The rest of the states lies in shells that aren't named, such as most elements' outer s, or in no orbital, as between the atoms. At the lowest empty state it is so large that the named shells are a poor description. Most metals' empty p shells aren't projected on, so their neighbours' counts and shares take in part of that weight.", "The empty d shell of Ba is projected on for the shares, and not for the counts.", "The d shell of Ba is wide enough to take in part of the neighbours' states, so its weight in the filled states can be too high.", "These states are calculated without spin–orbit coupling, which would split Ba 5p."], "structure": {"cell": {"a": 15.398, "b": 4.352, "c": 7.717, "beta": 113.84}, "sites": [["Li", "4i", 0.0246, 0, 0.3444], ["Li", "4i", 0.3195, 0, 0.552], ["Li", "4i", 0.3986, 0, 0.3082], ["Ba", "4i", 0.1533, 0, 0.0865], ["P", "4i", 0.1717, 0, 0.6515], ["P", "4i", 0.4843, 0, 0.8443]], "relaxed_in": "r²SCAN", "starting_structure": "a calculated one from the Alexandria database"}, "values": {"filled_shells": {"Ba 5p": {"electrons_per_atom": 6.0, "centre_eV": -13.35, "lower_mark_eV": -13.8, "upper_mark_eV": -12.4}, "P 3p": {"electrons_per_atom": 4.7, "centre_eV": -1.97, "lower_mark_eV": -3.9, "upper_mark_eV": -0.8}}, "shares_within_0.3_eV_of_the_valence_band_top_percent": {"P 3p": 87, "Ba 5d": 8, "the rest": 5}, "shares_within_0.3_eV_of_the_conduction_band_bottom_percent": {"Ba 5d": 48, "P 3p": 20, "the rest": 32}, "shares_of_the_highest_filled_state_percent": {"P 3p": 91, "Ba 5d": 6, "the rest": 4}, "shares_of_the_lowest_empty_state_percent": {"P 3p": 31, "Ba 5d": 25, "the rest": 44}}, "ground_state": {"method": "r²SCAN", "program": "our DFT code", "energy_above_hull_meV_per_atom": 5, "magnetic_order": "none"}, "notes_on_the_results": {"notes": ["The highest energy at which Ba 5p holds most of the states is −13.06 eV, and the next band begins 1.75 eV above that.", "The remaining notes are on the crystal's structure and ground state.", "At its size, the gap in r²SCAN is typically 20 to 40% too narrow, by our tests, and can be under half the real one."]}, "run_times": {"this_property": ["Our DFT code, r²SCAN single point with density of states, 2 runs (12 atoms, 196 k-points, 1,352-point k-mesh for the density of states): 52 to 55 s each on 16 vCPUs (Intel Xeon).", "Of these, the runs added for the analysis of the shells (methods run: r²SCAN) used 14 vCPU-minutes.", "Of these, the runs added for the analysis of the band edges (methods run: r²SCAN) used 15 vCPU-minutes.", "A calculation may also rest on runs that weren't added for it."]}}